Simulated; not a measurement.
{"formula": "Ti4TaBi2", "space_group": "I4/mcm", "property": "a calculation that gave no result", "of": {"calculation": "magnetocrystalline anisotropy", "settings": {"functional": "r2SCAN", "self-consistent": false}}, "method": {"name": "magnetocrystalline anisotropy, for the crystal as relaxed in r²SCAN", "program": "dft"}, "notes": ["The remaining notes are on the crystal's structure and ground state.", "r²SCAN can give a metal moments that are too large, or that the real one lacks, and can choose the wrong order."], "caution": "The crystal's structure or ground state is in some doubt; see the notes after the results.", "structure": {"cell": {"a": 10.658, "c": 5.271}, "sites": [["Ti", "16k", 0.088, 0.2073, 0], ["Ta", "4a", 0, 0, 0.25], ["Bi", "8h", 0.1403, 0.6403, 0]], "relaxed_in": "r²SCAN", "starting_structure": "a calculated one from the Open Quantum Materials Database"}, "ground_state": {"method": "r²SCAN", "program": "dft", "energy_above_hull_meV_per_atom": 137, "magnetic_order": "ferrimagnetic", "kind_of_order_is_decided_in_this_method": false}, "notes_on_the_results": {"notes": ["The anisotropy is not settled, since the spins' response to spin–orbit coupling could not be solved.", "The remaining notes are on the crystal's structure and ground state.", "The magnetic order is undecided, since the lowest states are too close to rank with confidence.", "In its magnetic order, a distortion strains the crystal by up to 0.4% and shifts atoms by up to 0.02 Å, which is averaged out in the structure that is given."]}, "run_times": {"this_calculation": ["r²SCAN single point with force-theorem magnetic anisotropy, stopped by an error (14 atoms, 192 k-points, spin-polarised): 85 s on 16 vCPUs (Intel Xeon)."]}}